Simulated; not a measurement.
{"material": "amorphous B₀.₆Ge₀.₄O₁.₇ on GaN", "family": "amorphous insulators on GaN and silicon carbide", "design": {"channel": "GaN", "host": "B", "guest": "Ge", "share": 0.4, "nitrogen": 0}, "what": "one cell of amorphous B₀.₆Ge₀.₄O₁.₇", "formula": "B28Ge19O80", "method": "Quenched from the melt with the learned potential PET-MAD, which also gave the vibrations, and relaxed with its cell in r²SCAN (our DFT code). The gap with vibrations is from one snapshot, so its difference from the gap at rest is noisy. A gap is at Γ. It passes over one filled level for every 20 anions, and up to as many empty ones that are spread over fewer than ten atoms. The optical permittivity is from r²SCAN in VASP.", "check_against_measurements": {"summary": "Barriers for holes were compared with 18 photoemission values from three groups, mostly of simple oxides on GaN. A change of insulator within one group's values was 0.63 eV off, against 1.03 eV for predicting no change, but among the metal oxides alone it was hardly better than predicting no change. Barriers for electrons failed the same check (1.6 eV off, no better than no change), and oxynitrides, the interface's own dipole and the other properties are unchecked.", "properties": {"barrier for holes": {"bar": "missed, with an error in a change of 0.63 eV, where 0.5 was allowed and predicting no change gives 1.03", "least_change_taken_as_resolved": "0.65 eV"}}, "failed": {"barrier for electrons": "an error in a change of 1.63 eV, against a bar of 0.50 and 1.60 for predicting no change"}}, "known_limit": "Against 12 measured cases on GaN and SiC, ten of this method's conduction edges were within about 0.8 eV, as often high as low. MgO's was about 3 eV too low, and that of an oxide of Al and Ti 1.5 eV too high. So a change in the barrier for electrons between insulators was no better than predicting none.", "caveats": ["By our own rule, a cell is partly crystallised if its cations' strongest Bragg peak is over half a perfect crystal's. Glassy ones have 0.15 to 0.4 of it, and some lie between.", "The hybrid's gaps of these glasses can miss those of real films by about 2 eV either way. Silica's is 9.9 eV against a measured 8.9 (Afanas'ev and Stesmans, 2000), and MgO's barriers on GaN are 2.3 eV for holes and 0.1 for electrons, against a measured 1.2 and 2.8 (Supardan and colleagues, 2019)."], "quench_ps": 14.1, "partly_crystallised": false, "density_g_cm3": 2.599, "optical_permittivity_zz": 2.224, "gap_ev": {"r2scan": 4.758, "hse06": 6.009, "dielectric_dependent_pbe0": 8.914, "dielectric_dependent_pbe0_with_vibrations": 8.481}, "cations": {"B": {"anions_around": 2.964, "median_bond_angstrom": 1.368}, "Ge": {"anions_around": 4.0, "median_bond_angstrom": 1.748}}, "largest_force_left_ev_angstrom": 0.036, "structure_from_learned_potential": {"lattice_angstrom": [[12.487, 0.0, 0.0], [0.0, 12.487, 0.0], [0.0, 0.0, 12.487]], "sites_fractional": [["O", 0.0812, 0.8602, 0.1177], ["O", 0.3289, 0.0504, 0.3524], ["B", 0.6761, 0.0852, 0.9869], ["O", 0.7569, 0.3509, 0.4136], ["O", 0.9947, 0.7511, 0.7805], ["Ge", 0.2315, 0.2552, 0.7021], ["O", 0.7855, 0.4137, 0.8504], ["O", 0.3382, 0.7806, 0.3284], ["O", 0.2824, 0.3716, 0.6431], ["B", 0.3373, 0.0146, 0.2502], ["O", 0.4, 0.0259, 0.9884], ["B", 0.0892, 0.8921, 0.5198], ["O", 0.5762, 0.6455, 0.6008], ["B", 0.0393, 0.7209, 0.418], ["O", 0.0951, 0.2657, 0.7373], ["B", 0.3872, 0.9155, 0.9852], ["O", 0.4383, 0.0081, 0.2052], ["Ge", 0.3478, 0.0879, 0.7159], ["B", 0.883, 0.0624, 0.006], ["O", 0.7777, 0.6699, 0.1545], ["B", 0.3265, 0.7213, 0.405], ["B", 0.6458, 0.2052, 0.8275], ["B", 0.0142, 0.8112, 0.0458], ["B", 0.2212, 0.377, 0.3129], ["O", 0.0875, 0.6238, 0.4006], ["O", 0.2613, 0.1448, 0.6157], ["B", 0.4716, 0.2989, 0.06], ["Ge", 0.4858, 0.0717, 0.0906], ["O", 0.5485, 0.738, 0.7963], ["Ge", 0.7992, 0.7335, 0.0325], ["B", 0.4068, 0.0928, 0.4159], ["O", 0.535, 0.384, 0.0869], ["O", 0.4805, 0.5327, 0.3265], ["O", 0.9245, 0.9319, 0.3214], ["O", 0.7786, 0.8041, 0.7692], ["O", 0.9056, 0.8229, 0.0598], ["O", 0.0015, 0.4562, 0.8317], ["O", 0.3923, 0.3035, 0.9846], ["Ge", 0.5487, 0.0136, 0.5843], ["B", 0.9472, 0.3766, 0.5643], ["O", 0.0016, 0.4707, 0.5444], ["O", 0.2428, 0.9939, 0.1983], ["O", 0.6527, 0.9333, 0.8304], ["O", 0.9573, 0.0358, 0.9304], ["Ge", 0.3576, 0.4765, 0.6943], ["B", 0.2214, 0.44, 0.1162], ["O", 0.673, 0.0764, 0.5885], ["O", 0.9479, 0.7446, 0.3629], ["O", 0.5966, 0.302, 0.8078], ["O", 0.2288, 0.4406, 0.2236], ["O", 0.6227, 0.1593, 0.9247], ["O", 0.5789, 0.395, 0.418], ["O", 0.0415, 0.0788, 0.3014], ["B", 0.3304, 0.6716, 0.5952], ["Ge", 0.9731, 0.1533, 0.2067], ["O", 0.3101, 0.6572, 0.487], ["O", 0.398, 0.4773, 0.8305], ["O", 0.5968, 0.4964, 0.9428], ["O", 0.3101, 0.9581, 0.7509], ["O", 0.3162, 0.1961, 0.8024], ["O", 0.485, 0.2082, 0.1188], ["Ge", 0.1932, 0.9385, 0.082], ["O", 0.0987, 0.0174, 0.8139], ["Ge", 0.0795, 0.3439, 0.8539], ["B", 0.3629, 0.2869, 0.3885], ["Ge", 0.175, 0.9219, 0.7459], ["O", 0.8384, 0.65, 0.9271], ["Ge", 0.5231, 0.7611, 0.6602], ["O", 0.7133, 0.1592, 0.7555], ["O", 0.8582, 0.5905, 0.7135], ["B", 0.7431, 0.9084, 0.7706], ["O", 0.0869, 0.7857, 0.4916], ["O", 0.1372, 0.3934, 0.0627], ["O", 0.8873, 0.3671, 0.6552], ["O", 0.2766, 0.281, 0.321], ["O", 0.639, 0.5168, 0.7242], ["O", 0.4787, 0.484, 0.6252], ["O", 0.5778, 0.8777, 0.6083], ["Ge", 0.5934, 0.5659, 0.2492], ["O", 0.1695, 0.8028, 0.8181], ["B", 0.0094, 0.9907, 0.3578], ["B", 0.0783, 0.3006, 0.064], ["B", 0.8891, 0.8292, 0.3247], ["Ge", 0.5891, 0.8264, 0.8975], ["O", 0.2925, 0.5971, 0.6653], ["O", 0.9477, 0.2944, 0.4908], ["O", 0.298, 0.4881, 0.0524], ["B", 0.7249, 0.0763, 0.686], ["Ge", 0.3262, 0.4158, 0.9339], ["O", 0.4731, 0.0227, 0.469], ["B", 0.0656, 0.0308, 0.9177], ["O", 0.5694, 0.5683, 0.1117], ["O", 0.6197, 0.0348, 0.0663], ["B", 0.5665, 0.4809, 0.0463], ["O", 0.162, 0.4075, 0.3986], ["O", 0.0372, 0.269, 0.9663], ["O", 0.6753, 0.7881, 1.0], ["B", 0.6756, 0.4057, 0.3683], ["Ge", 0.8808, 0.46, 0.7596], ["O", 0.2917, 0.8688, 0.0112], ["B", 0.4847, 0.4409, 0.3873], ["O", 0.3861, 0.7603, 0.6274], ["O", 0.6903, 0.4674, 0.279], ["Ge", 0.8861, 0.3288, 0.3684], ["O", 0.9529, 0.4452, 0.3232], ["O", 0.787, 0.9874, 0.7104], ["O", 0.0598, 0.9719, 0.4523], ["O", 0.7809, 0.0655, 0.9684], ["Ge", 0.0517, 0.4911, 0.4135], ["O", 0.6455, 0.6891, 0.2897], ["O", 0.1355, 0.039, 0.0022], ["O", 0.4837, 0.0779, 0.6915], ["B", 0.0727, 0.7673, 0.8548], ["O", 0.7892, 0.8095, 0.2865], ["O", 0.2131, 0.3858, 0.8585], ["B", 0.7387, 0.7229, 0.244], ["B", 0.5644, 0.5478, 0.6513], ["O", 0.3922, 0.3905, 0.4136], ["O", 0.1301, 0.92, 0.6162], ["O", 0.057, 0.754, 0.9622], ["Ge", 0.6477, 0.4289, 0.8319], ["O", 0.0666, 0.2451, 0.1559], ["O", 0.4192, 0.2014, 0.4265], ["O", 0.9038, 0.0832, 0.1106], ["O", 0.8758, 0.2293, 0.2729], ["O", 0.47, 0.8491, 0.9633], ["Ge", 0.8662, 0.7002, 0.7985]]}, "structure_after_r2scan": {"lattice_angstrom": [[12.797, 0.138, -0.136], [0.138, 12.553, 0.31], [-0.136, 0.31, 11.794]], "sites_fractional": [["O", 0.0994, 0.8619, 0.1209], ["O", 0.3135, 0.064, 0.3428], ["B", 0.6908, 0.0918, 0.008], ["O", 0.7421, 0.3155, 0.3937], ["O", 0.0049, 0.7391, 0.7898], ["Ge", 0.2343, 0.2685, 0.693], ["O", 0.7842, 0.4189, 0.8695], ["O", 0.2929, 0.823, 0.2808], ["O", 0.2862, 0.3835, 0.6283], ["B", 0.3264, 0.0356, 0.2345], ["O", 0.4139, 0.0314, 0.9678], ["B", 0.1005, 0.854, 0.5199], ["O", 0.5607, 0.6524, 0.5981], ["B", 0.0342, 0.7082, 0.3999], ["O", 0.0997, 0.2756, 0.7262], ["B", 0.4026, 0.9211, 0.9837], ["O", 0.4286, 0.0236, 0.1992], ["Ge", 0.335, 0.0901, 0.7253], ["B", 0.8983, 0.0531, 0.0145], ["O", 0.7868, 0.6694, 0.186], ["B", 0.3144, 0.7896, 0.3778], ["B", 0.6656, 0.2081, 0.8255], ["B", 0.0255, 0.8049, 0.0673], ["B", 0.2004, 0.3751, 0.3184], ["O", 0.0662, 0.6095, 0.3686], ["O", 0.2623, 0.1567, 0.6086], ["B", 0.4754, 0.3154, 0.0473], ["Ge", 0.4868, 0.0824, 0.0804], ["O", 0.5754, 0.7341, 0.8162], ["Ge", 0.8157, 0.7362, 0.0581], ["B", 0.391, 0.0972, 0.4136], ["O", 0.5318, 0.3948, 0.0951], ["O", 0.4853, 0.5352, 0.321], ["O", 0.9125, 0.9327, 0.3396], ["O", 0.7937, 0.8061, 0.7686], ["O", 0.9214, 0.8183, 0.0942], ["O", 0.9989, 0.4464, 0.8514], ["O", 0.412, 0.335, 0.9538], ["Ge", 0.53, 0.0133, 0.5938], ["B", 0.9311, 0.3746, 0.5698], ["O", 0.9781, 0.4694, 0.5396], ["O", 0.2383, 0.0307, 0.1657], ["O", 0.6674, 0.9329, 0.8331], ["O", 0.9447, 0.0233, 0.9163], ["Ge", 0.3516, 0.4966, 0.6674], ["B", 0.2333, 0.4252, 0.1194], ["O", 0.645, 0.0839, 0.5877], ["O", 0.9341, 0.7419, 0.3742], ["O", 0.6164, 0.3019, 0.7883], ["O", 0.2064, 0.4464, 0.2262], ["O", 0.6548, 0.1762, 0.9372], ["O", 0.5699, 0.3726, 0.3966], ["O", 0.0405, 0.0663, 0.3356], ["B", 0.3392, 0.704, 0.5837], ["Ge", 0.989, 0.1427, 0.2204], ["O", 0.3424, 0.763, 0.4816], ["O", 0.3659, 0.5228, 0.8126], ["O", 0.5843, 0.4928, 0.9273], ["O", 0.2905, 0.9632, 0.7614], ["O", 0.306, 0.1999, 0.8088], ["O", 0.4813, 0.2178, 0.1022], ["Ge", 0.1998, 0.9415, 0.0661], ["O", 0.0611, 0.9895, 0.7732], ["Ge", 0.0879, 0.34, 0.8546], ["B", 0.356, 0.2901, 0.3844], ["Ge", 0.1688, 0.9069, 0.745], ["O", 0.8459, 0.6538, 0.9483], ["Ge", 0.5235, 0.7593, 0.679], ["O", 0.7235, 0.1489, 0.7558], ["O", 0.8611, 0.5918, 0.7249], ["B", 0.7505, 0.907, 0.7645], ["O", 0.1059, 0.7651, 0.4567], ["O", 0.2015, 0.3344, 0.0693], ["O", 0.8797, 0.3663, 0.67], ["O", 0.2616, 0.2834, 0.3303], ["O", 0.649, 0.5139, 0.7047], ["O", 0.4815, 0.4815, 0.6264], ["O", 0.5654, 0.878, 0.6163], ["Ge", 0.5984, 0.5718, 0.2489], ["O", 0.1674, 0.8033, 0.8504], ["B", 0.9983, 0.9782, 0.3865], ["B", 0.1146, 0.2719, 0.0756], ["B", 0.8758, 0.8314, 0.3415], ["Ge", 0.6068, 0.8304, 0.9138], ["O", 0.2951, 0.6061, 0.5878], ["O", 0.93, 0.2903, 0.4995], ["O", 0.2911, 0.4934, 0.0521], ["B", 0.7162, 0.0745, 0.6769], ["Ge", 0.3208, 0.4377, 0.9218], ["O", 0.4469, 0.0194, 0.4757], ["B", 0.0472, 0.0116, 0.8855], ["O", 0.5831, 0.5752, 0.1008], ["O", 0.6188, 0.0414, 0.0757], ["B", 0.5671, 0.4864, 0.041], ["O", 0.1346, 0.3941, 0.4036], ["O", 0.062, 0.2564, 0.9747], ["O", 0.6962, 0.8016, 0.0247], ["B", 0.6681, 0.3886, 0.358], ["Ge", 0.8803, 0.4593, 0.7751], ["O", 0.3104, 0.8771, 0.0148], ["B", 0.4826, 0.4347, 0.3724], ["O", 0.3869, 0.7456, 0.6762], ["O", 0.694, 0.4735, 0.2878], ["Ge", 0.8737, 0.3145, 0.3628], ["O", 0.9311, 0.4329, 0.3093], ["O", 0.7803, 0.984, 0.6883], ["O", 0.0431, 0.9424, 0.4884], ["O", 0.7928, 0.0623, 0.0177], ["Ge", 0.0272, 0.4816, 0.4013], ["O", 0.6377, 0.694, 0.2973], ["O", 0.1336, 0.0168, 0.9556], ["O", 0.468, 0.0668, 0.7096], ["B", 0.0752, 0.7568, 0.8755], ["O", 0.7744, 0.8167, 0.3088], ["O", 0.2107, 0.3972, 0.8474], ["B", 0.7339, 0.7273, 0.2651], ["B", 0.5623, 0.5493, 0.6438], ["O", 0.388, 0.3932, 0.3961], ["O", 0.1629, 0.8486, 0.6151], ["O", 0.0497, 0.7343, 0.986], ["Ge", 0.653, 0.4279, 0.8251], ["O", 0.0841, 0.2336, 0.1782], ["O", 0.4143, 0.2026, 0.4219], ["O", 0.9604, 0.0673, 0.107], ["O", 0.8822, 0.2149, 0.2668], ["O", 0.4871, 0.8541, 0.9744], ["Ge", 0.876, 0.6995, 0.8098]]}, "run_times": ["r²SCAN and HSE06 on the channel's crystal in our DFT code (4 atoms): 11 s on 16 vCPUs (Intel Xeon).", "melt, quench and vibrations of the glass with PET-MAD, 6 runs (127 atoms): 1,217 to 2,558 s each on 4 vCPUs (AMD EPYC, Intel Xeon).", "r²SCAN relaxation of the glass in our DFT code, 6 runs (127 atoms): 387 to 857 s each on 16 vCPUs (Intel Xeon).", "levels of the glass in our DFT code, once with HSE06 and twice with dielectric-dependent PBE0, 6 runs (127 atoms): 443 to 646 s each on 16 vCPUs (Intel Xeon).", "melt and quench of the insulator on the channel with PET-MAD, 10 runs (304 atoms): 1,016 to 1,918 s each on 16 vCPUs (AMD EPYC).", "r²SCAN relaxation of the stack in our DFT code, 10 runs (394 atoms): 383 to 2,064 s each on 16 vCPUs (Intel Xeon)."]}